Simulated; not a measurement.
{"material": "amorphous SiO₂/largely crystalline HfO₂ with an oxide layer of 50% Hg and 50% Sc", "family": "dipole layers between amorphous silica and largely crystalline hafnia", "design": {"dopant": "Sc", "codopant": "Hg", "share": 50}, "added_cations_1e14_per_cm2": {"Hg": 3.63, "Sc": 3.63}, "method": "Learned potentials made this structure. NEP89 quenched the two films, and PET-MAD relaxed them, and then, with every mass set to 25 u, melted the middle of the stack at 5000 K, held it at 3200 K for 4.5 ps, cooled it to 1400 K in 9 ps and then to 100 K, and relaxed it. r²SCAN at 500 eV (PAW, Γ point, dipole correction) then relaxed it for up to 12 steps, towards 0.12 eV/Å. Atoms tagged 0 stayed where the potentials put them, and those tagged 2 moved as one body. The undoped stacks' and crystalline oxides' values were calculated beforehand in the DFT code, with the same PAW files. A threshold shift is the vacuum step of a blank, which is the same stack with a layer of HfO₂, less this stack's.", "check_against_measurements": "This method missed its check: for six elements, differences between mean shifts were 0.32 V off, where 0.25 was allowed and predicting no change gives 0.44. That supports a large change's direction, and not its size. The other quantities are unchecked. No measured shift was compared for Hg. Measured with Sc alone, in other stacks: −0.05 V for a whole film of its oxide, with fixed charge taken out (Adachi et al., ECS Transactions 11(4), 157, 2007).", "limits": "There is no silicon channel, gate metal or fixed charge, and the layer was put at the interface by hand. The potentials have no explicit long-range electrostatics. PET-MAD's energies favour large dipoles more than r²SCAN's do, so it probably exaggerates differences between layers. The slab's free faces can set its gap. The melt's height is fixed by an assumed volume for each oxide, which the added thickness mostly repeats.", "note": "This is one small glass. Its step scatters from glass to glass by 0.6 to 1.2 V, depending on the layer, so only the mean of many is a prediction. A state's shares are as the DFT code divides it among the atoms, and another division would give other shares.", "zero_of_the_shifts": "The blank only adds HfO₂ to HfO₂, which should shift nothing, yet its vacuum step lies 0.26 ± 0.05 V from that of the stack with no layer, for an unknown cause. So the zero of these shifts is unsure by about that much, and those from the blank were mostly more negative than the measured ones.", "r2SCAN": {"vacuum_step_hafnia_less_silica_eV": -0.627, "slab_gap_eV": 0.708, "highest_filled_state_shares": {"O": 0.92, "Si": 0.0, "Hf": 0.03, "Sc": 0.03, "Hg": 0.02}, "lowest_empty_state_shares": {"O": 0.45, "Si": 0.01, "Hf": 0.01, "Sc": 0.01, "Hg": 0.51}, "threshold_shift_V": -1.296, "largest_force_left_eV_per_angstrom": 0.726, "dopants": {"Hg": {"effective_coordination_number": 2.87, "oxygen_bond_angstrom": 2.17, "share_of_its_oxygens_on_Si": 0.3, "share_of_its_oxygens_on_Hf": 0.6}, "Sc": {"effective_coordination_number": 4.89, "oxygen_bond_angstrom": 2.055, "share_of_its_oxygens_on_Si": 0.18, "share_of_its_oxygens_on_Hf": 0.76}}, "Si_O_Si_bridges": 46, "oxygens_on_one_Si": 4, "O_O_bonds": 0}, "structure_from_the_learned_potentials": {"cell_angstrom": [10.5, 10.5, 29.0], "elements": "O O O O O Si O Si O O O O Si O Si O Si O Si O O O O Si O Si Si Si O Si O O O Si O Si Si O Si Si O O Si O O Si O Si O O O O O O O Si Si O O O O Si O O O O O O Si O O Si O O O O Hf O Hf Hf Hf Hf O O O O O O O Hf O O O O O O Hf O Hf Hf O O O O O O Hf O O O O Hf O Hf O O O Hf O Hf O O O O Hf O O O O O Hf Hf Hf O O Hf Hf O O Hf O Hf Hf Hf O O O O O Sc O Sc Hg Hg Sc O Sc O O O Hg Hg", "tags": "111010001010100110011111111010010001111111010010001100111010000001000010112111222221212221211121221211112122112121212222221122122212111112112112111111111111111111", "positions_angstrom": [[3.885, 2.182, 10.087], [2.432, 7.645, 9.88], [8.452, 6.544, 12.617], [7.817, 4.798, 8.08], [10.483, 4.114, 12.451], [1.522, 1.25, 6.329], [5.402, 3.393, 7.823], [4.64, 0.647, 6.46], [5.764, 10.092, 13.133], [2.52, 8.545, 5.509], [4.182, 4.893, 9.803], [1.077, 5.396, 6.81], [4.237, 0.681, 9.485], [9.558, 6.74, 8.041], [8.636, 4.002, 6.924], [0.345, 0.048, 11.7], [2.4, 7.084, 11.398], [3.071, 0.876, 6.215], [10.462, 2.067, 8.683], [6.703, 8.243, 11.693], [1.501, 8.111, 12.24], [7.9, 6.957, 9.874], [4.449, 1.693, 12.614], [1.569, 4.386, 12.658], [0.878, 9.775, 14.191], [1.381, 9.685, 12.696], [4.513, 0.108, 12.262], [1.106, 8.886, 6.226], [2.048, 4.62, 14.177], [4.436, 5.568, 5.828], [0.708, 10.421, 5.766], [0.5, 2.996, 9.911], [4.964, 9.688, 5.827], [10.241, 6.297, 6.622], [1.336, 2.779, 5.724], [7.201, 9.452, 12.624], [4.751, 5.442, 11.23], [9.092, 2.289, 11.486], [3.744, 2.761, 11.637], [9.454, 0.719, 11.105], [3.984, 6.785, 11.739], [9.257, 4.832, 10.172], [2.011, 4.146, 6.356], [9.597, 0.873, 9.454], [1.316, 8.785, 7.853], [4.153, 4.334, 8.308], [2.216, 3.011, 12.03], [5.995, 3.208, 6.299], [0.04, 7.7, 5.844], [4.352, 5.691, 7.449], [7.938, 8.989, 13.986], [8.167, 10.422, 11.707], [7.597, 3.036, 6.193], [9.241, 5.176, 5.954], [2.908, 10.264, 9.329], [9.936, 3.619, 11.002], [7.437, 6.826, 11.437], [9.753, 3.099, 7.665], [1.787, 5.605, 11.589], [5.626, 4.54, 5.434], [3.855, 8.33, 7.748], [4.02, 8.399, 6.118], [4.667, 7.1, 5.382], [5.421, 1.825, 5.695], [1.115, 1.322, 7.874], [5.022, 10.465, 10.707], [2.792, 3.655, 7.709], [5.012, 0.698, 8.045], [2.661, 8.774, 8.77], [3.067, 4.83, 5.314], [4.493, 4.118, 12.131], [8.626, 5.834, 9.01], [6.611, 6.445, 15.503], [3.67, 2.935, 17.756], [2.204, 2.048, 23.685], [5.662, 3.135, 19.371], [4.1, 9.565, 19.624], [2.994, 10.107, 12.5], [7.453, 8.446, 23.258], [2.202, 5.86, 22.162], [0.453, 8.447, 23.26], [0.454, 3.196, 23.26], [7.454, 6.973, 21.87], [9.171, 0.396, 20.018], [0.452, 9.698, 21.675], [7.416, 0.454, 18.046], [0.454, 1.724, 21.87], [5.704, 7.301, 23.684], [0.454, 4.448, 21.677], [5.746, 6.971, 18.439], [9.201, 9.74, 23.631], [7.406, 5.619, 18.004], [2.205, 5.626, 19.985], [0.445, 2.844, 17.929], [9.202, 2.048, 23.684], [0.337, 0.281, 18.108], [3.954, 8.446, 23.261], [7.452, 1.723, 21.87], [5.582, 1.958, 17.542], [5.702, 5.86, 22.162], [5.47, 0.481, 16.076], [2.173, 3.121, 19.764], [0.531, 5.765, 17.979], [5.713, 5.605, 20.014], [2.203, 7.299, 23.686], [9.198, 5.627, 19.942], [5.702, 0.61, 22.159], [9.203, 7.299, 23.685], [5.749, 0.293, 20.118], [2.342, 8.259, 16.342], [3.951, 4.446, 21.679], [0.468, 9.471, 19.609], [7.452, 9.697, 21.674], [2.227, 7.08, 18.032], [3.951, 9.696, 21.676], [4.049, 0.496, 18.2], [2.2, 9.741, 23.634], [2.202, 0.611, 22.16], [0.453, 6.974, 21.871], [9.203, 0.611, 22.159], [5.703, 2.05, 23.684], [5.702, 4.492, 23.636], [3.961, 5.79, 18.007], [2.33, 8.365, 19.598], [7.453, 3.195, 23.26], [3.953, 1.724, 21.871], [6.315, 5.647, 11.314], [3.953, 6.972, 21.874], [7.451, 4.447, 21.677], [2.2, 4.49, 23.637], [7.447, 4.208, 19.502], [9.203, 5.86, 22.161], [7.416, 9.566, 19.566], [7.542, 2.992, 17.62], [9.149, 3.104, 19.684], [2.12, 1.615, 18.262], [3.86, 4.263, 19.436], [9.202, 4.489, 23.633], [2.171, 0.384, 20.0], [9.197, 1.616, 18.249], [5.703, 9.741, 23.633], [0.459, 4.332, 19.458], [9.245, 7.09, 18.101], [3.953, 3.195, 23.261], [2.219, 0.501, 16.433], [5.48, 3.379, 15.966], [5.727, 8.273, 19.976], [7.36, 8.172, 18.019], [9.426, 1.054, 16.129], [0.726, 9.562, 16.164], [0.449, 8.261, 17.978], [7.05, 4.703, 16.179], [9.37, 2.918, 15.304], [7.54, 10.028, 15.875], [8.337, 6.913, 14.621], [9.195, 8.378, 19.718], [3.834, 9.844, 16.458], [8.786, 4.88, 15.218], [4.356, 8.399, 17.871], [9.323, 7.78, 16.161], [3.72, 3.962, 15.128], [7.028, 2.549, 13.492]]}, "structure_after_r2SCAN": {"cell_angstrom": [10.5, 10.5, 29.0], "elements": "O O O O O Si O Si O O O O Si O Si O Si O Si O O O O Si O Si Si Si O Si O O O Si O Si Si O Si Si O O Si O O Si O Si O O O O O O O Si Si O O O O Si O O O O O O Si O O Si O O O O Hf O Hf Hf Hf Hf O O O O O O O Hf O O O O O O Hf O Hf Hf O O O O O O Hf O O O O Hf O Hf O O O Hf O Hf O O O O Hf O O O O O Hf Hf Hf O O Hf Hf O O Hf O Hf Hf Hf O O O O O Sc O Sc Hg Hg Sc O Sc O O O Hg Hg", "tags": "111010001010100110011111111010010001111111010010001100111010000001000010112111222221212221211121221211112122112121212222221122122212111112112112111111111111111111", "positions_angstrom": [[3.885, 2.193, 10.062], [2.456, 7.646, 9.879], [8.634, 6.866, 12.368], [7.817, 4.798, 8.08], [10.508, 4.101, 12.432], [1.522, 1.25, 6.329], [5.402, 3.393, 7.823], [4.64, 0.647, 6.46], [5.7, 10.119, 13.097], [2.52, 8.545, 5.509], [4.24, 4.907, 9.812], [1.077, 5.396, 6.81], [4.225, 0.691, 9.448], [9.558, 6.74, 8.041], [8.636, 4.002, 6.924], [0.275, 0.066, 11.491], [2.408, 7.121, 11.401], [3.071, 0.876, 6.215], [10.462, 2.067, 8.683], [6.62, 8.313, 11.625], [1.535, 8.204, 12.216], [7.764, 6.953, 9.752], [4.522, 1.727, 12.551], [1.586, 4.428, 12.631], [0.841, 10.119, 13.957], [1.346, 9.806, 12.51], [4.497, 0.133, 12.155], [1.106, 8.886, 6.226], [2.033, 4.649, 14.151], [4.436, 5.568, 5.828], [0.708, 10.421, 5.766], [0.489, 2.983, 9.928], [4.964, 9.688, 5.827], [10.241, 6.297, 6.622], [1.336, 2.779, 5.724], [7.15, 9.534, 12.514], [4.806, 5.487, 11.235], [9.027, 2.336, 11.483], [3.781, 2.815, 11.583], [9.37, 0.776, 11.017], [3.981, 6.789, 11.761], [9.258, 4.873, 10.192], [2.011, 4.146, 6.356], [9.493, 0.944, 9.386], [1.316, 8.785, 7.853], [4.153, 4.334, 8.308], [2.269, 3.071, 12.003], [5.995, 3.208, 6.299], [0.04, 7.7, 5.844], [4.352, 5.691, 7.449], [7.995, 9.217, 13.836], [8.038, 10.525, 11.564], [7.597, 3.036, 6.193], [9.241, 5.176, 5.954], [2.901, 10.27, 9.332], [9.918, 3.634, 10.989], [7.445, 6.944, 11.343], [9.753, 3.099, 7.665], [1.76, 5.658, 11.581], [5.626, 4.54, 5.434], [3.855, 8.33, 7.748], [4.02, 8.399, 6.118], [4.667, 7.1, 5.382], [5.421, 1.825, 5.695], [1.115, 1.322, 7.874], [5.067, 10.49, 10.644], [2.792, 3.655, 7.709], [5.012, 0.698, 8.045], [2.661, 8.774, 8.77], [3.067, 4.83, 5.314], [4.583, 4.125, 12.11], [8.626, 5.834, 9.01], [6.795, 6.935, 15.499], [4.219, 3.54, 17.397], [2.666, 2.775, 23.223], [6.105, 3.805, 19.064], [4.55, 10.143, 19.176], [2.956, 10.251, 12.313], [7.915, 9.172, 22.796], [2.664, 6.586, 21.7], [0.915, 9.173, 22.798], [0.915, 3.922, 22.798], [7.916, 7.699, 21.408], [9.619, 1.065, 19.549], [0.914, 10.424, 21.214], [7.926, 0.967, 17.554], [0.916, 2.451, 21.408], [6.166, 8.027, 23.222], [0.916, 5.174, 21.215], [6.223, 7.579, 17.855], [9.663, 10.466, 23.169], [7.929, 6.164, 17.639], [2.68, 6.331, 19.52], [0.892, 3.474, 17.485], [9.664, 2.775, 23.222], [0.859, 0.936, 17.711], [4.416, 9.172, 22.799], [7.914, 2.45, 21.408], [6.089, 2.351, 17.582], [6.164, 6.586, 21.7], [5.955, 1.044, 15.699], [2.642, 3.802, 19.304], [1.024, 6.379, 17.544], [6.136, 6.31, 19.518], [2.665, 8.025, 23.224], [9.683, 6.282, 19.498], [6.164, 1.337, 21.697], [9.665, 8.025, 23.223], [6.219, 1.076, 19.484], [2.77, 8.976, 15.915], [4.413, 5.172, 21.217], [0.926, 10.097, 19.188], [7.914, 10.423, 21.212], [2.656, 7.714, 17.571], [4.413, 10.422, 21.215], [4.415, 1.039, 17.727], [2.662, 10.467, 23.172], [2.664, 1.337, 21.698], [0.915, 7.7, 21.409], [9.665, 1.337, 21.697], [6.165, 2.776, 23.223], [6.164, 5.218, 23.174], [4.385, 6.406, 17.496], [2.78, 9.034, 19.11], [7.915, 3.922, 22.798], [4.415, 2.45, 21.409], [6.364, 5.719, 11.444], [4.414, 7.698, 21.412], [7.913, 5.173, 21.215], [2.662, 5.217, 23.175], [7.927, 4.84, 19.151], [9.665, 6.586, 21.699], [7.913, 10.142, 19.151], [7.935, 3.5, 17.33], [9.648, 3.76, 19.276], [2.582, 2.264, 17.859], [4.322, 4.996, 19.031], [9.664, 5.215, 23.171], [2.638, 1.057, 19.559], [9.686, 2.261, 17.862], [6.165, 10.468, 23.171], [0.932, 4.972, 19.034], [9.708, 7.621, 17.752], [4.415, 3.921, 22.799], [2.688, 1.234, 15.902], [5.837, 3.709, 15.503], [6.205, 8.953, 19.468], [7.874, 8.774, 17.57], [9.929, 1.549, 15.748], [1.181, 10.336, 15.87], [0.84, 8.902, 17.514], [7.273, 5.114, 15.961], [9.647, 3.334, 14.883], [8.127, 10.341, 15.651], [8.501, 7.228, 14.388], [9.66, 9.014, 19.34], [4.236, 10.427, 15.983], [8.768, 5.141, 14.671], [4.84, 9.015, 17.379], [9.659, 7.931, 15.771], [3.818, 4.147, 15.048], [6.525, 2.315, 13.987]]}, "run_times": ["melt and quench of 2 cells with the learned potential PET-MAD, 64 runs (162 atoms): 2,800 to 8,957 s each on 4 vCPUs (AMD EPYC, Intel Xeon).", "r²SCAN relaxation, 122 runs (162 atoms): 133 to 1,452 s each on 16 vCPUs (AMD EPYC, Intel Xeon).", "HSE06 single point, 2 runs (162 atoms): 422 to 810 s each on 16 vCPUs (AMD EPYC, Intel Xeon)."]}